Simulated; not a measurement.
{"title": "H₂O breaking the Sn–O back bond of (*O)₂SnF₂, on α-cristobalite SiO₂(101) with 4.9 single silanols per nm² (after 1 HF)", "sort": "cleavage of a back bond", "process": "chemical etching, by neutral molecules or atoms in a vacuum, with no ions, light or solvent", "equation": "(*O)₂SnF₂ + H₂O(g) → (*O)SnF₂(OH) + *OH", "notation": "A star marks an atom that is bound to the rest of the solid, a dot a dangling bond, and (g) one molecule or atom in the gas.", "surface": "α-cristobalite SiO₂(101) with 4.9 single silanols per nm². Sn took the place of the reacting Si atom. On the reacting Sn atom, F took the place of OH. The surface had already been through (*O)₃SnF + HF(g) → (*O)₂SnF₂···*OH. Each earlier step gave the lowest such product that a search found, whatever its barrier. The reacting atom also has a dative bond to *OH, which the step's equation leaves out.", "molecules": ["H₂O, water"], "series": [{"series": "A molecule breaks one of a surface atom's bonds (the proton's relay: none; the surface: α-cristobalite SiO₂(101) with 4.9 single silanols per nm²; the site: 1; the bond: to *O (a back bond); the atom's end groups: F₂; the atom's bonds to the solid: 2; the earlier steps: 1 × HF; the reacting element: Sn)", "what_changes": "the etchant", "here": "H₂O"}, {"series": "A molecule breaks one of a surface atom's bonds (the etchant: H₂O; the proton's relay: none; the surface: α-cristobalite SiO₂(101) with 4.9 single silanols per nm²; the site: 1; the bond: to *O (a back bond); the atom's end groups: F₂; the atom's bonds to the solid: 2; the earlier steps: 1 × HF)", "what_changes": "the reacting element", "here": "Sn"}, {"series": "A molecule breaks one of a surface atom's bonds (the etchant: H₂O; the proton's relay: none; the surface: α-cristobalite SiO₂(101) with 4.9 single silanols per nm²; the site: 1; the atom's end groups at first: F; the reacting element: Sn; the kind of bond: one to the solid; the earlier steps' gas: HF)", "what_changes": "the number of earlier steps on that atom", "here": "1, (*O)₂SnF₂, bond to *O (a back bond)"}], "method": {"slab": "The slab was cut from the bulk crystal, with two sheets of tetrahedra. Its lowest layers are held at the bulk's places, and their cut bonds are capped with H. Its top was annealed with the learned potential PET-MAD-S 1.6, and r²SCAN+rVV10 then chose among several forms. For this record DFT relaxed all but the 40 held atoms of the slab's 113 (SnSi₃₁H₁₆O₆₃F₂), in a periodic cell of 12.86 by 12.86 Å at 99° (1.63 nm²) that is 25 Å high. The cell's sides and the held atoms' places were set beforehand, with our DFT code, another plane-wave PAW code.", "dft": "Plane-wave PAW DFT in VASP 6.6.1, with a cutoff of 500 eV, the Γ point alone, Gaussian smearing of 0.01 eV and a dipole correction. Each gas is one molecule in a box, at the same cutoff. The PAW datasets are VASP's F_GW_new, H_GW, O_GW_new, Si and Sn_d, whose projectors are applied in real space on slabs. Structures were converged on r²SCAN+rVV10's own forces, to 0.03 eV/Å unless a doubt says otherwise, by our optimiser, in which a learned potential only chooses the next point. Each energy is then a single point from a fresh start, with its total moment held at a whole number. Where a closed shell on a slab had orbitals that polarise easily, or a narrow gap, a start with opposed moments was tried too, and a triplet if that won, if the gap was narrow or, in r²SCAN+rVV10, if one atom had filled and empty levels close together. A molecule with a small gap was tried at other total moments. Other methods began from r²SCAN+rVV10's moments, and on a slab kept an open shell's total. The lowest state is given, and that search can miss a lower one. The values in HSE06-D3(BJ), rev-vdW-DF2 and RPBE are such single points on r²SCAN+rVV10's structures, and not those methods' own minima or saddles. RPBE has no dispersion term, so can put a state that dispersion binds, as it does a large adsorbed molecule, far too high. Short launches in RPBE start each run, seed its spins, and print the charges of r²SCAN+rVV10's orbitals, which they then hold still. Their energies and forces, of which VASP can warn, aren't used. HSE06's exact exchange is on VASP's coarser grid (PRECFOCK = Fast), which by an estimate puts about 1% of such cases off by 0.02 to 0.05 eV, or over 10% of a small value.", "search": "Paths were searched with the potential PET-MAD (PET-MAD-S 1.6, learned from r²SCAN without spin), with D3(BJ) added. From 2 choices of reacting atoms it relaxed 171 poses with the bonds half made, tried to climb from 28 of them to saddles, and drove the bonds from 42 other starts, and found 60 paths, repeats included. 2 of the lowest paths were then tried in DFT. The record gives one that runs downhill from the gas if there is one, and otherwise the lowest, preferring those without side reactions. Each saddle has a negative curvature in DFT, and was followed down on both sides. A lower path, or another reaction altogether, may exist. Any barrier between the gas and the path's start wasn't searched for in DFT. Beside those counts, a second search from 32 new starts, with another learned potential, offered DFT no further path. The lowest product was also sought by a second search, from new starts.", "zero_point_terms": "They are harmonic, from the vibrations of 11 atoms at and around the reacting bonds, with all the others held. DFT's are from central differences of 0.03 Å, which soften the turning of an X–H, so that a free H₂'s or HF's reads up to about 200i cm⁻¹. "}, "known_errors": ["Where 17 saddles from the same search were set against experiments, mostly for small molecules on silicon and metals, r²SCAN+rVV10's energy from the gas was off by 0.38 eV on average (70% of their mean size), and too low in 16. Against seven measured activation energies of eliminations from silanes, halodisilanes and germanes in the gas, r²SCAN+rVV10 with zero-point terms was off by 0.18 eV on average (8%), and missed our mark on the changes between like reactions (0.28 eV off, or about 100% of their mean size). On those molecules ωB97M-V (7%) and CCSD(T) (5%) met our marks. The highest step of one atom's removal didn't predict the measured activation energies of eight whole etches of Si and SiO₂, and missed our mark. Three of those, all by halogens or their atoms, had a stage for which no path to a stable product was found, and the other five were off by 0.8 eV on average (about 80%). These checks, and any counts of repeated searches, are from calculations in our DFT code, another code. The quickest 26 of 28 steps that were searched afresh in both codes had the same sort of outcome, though in one a search found only a part of the path. Their r²SCAN+rVV10 barriers and other energies differed by a mean 0.018 eV (under 2%), and by at most 0.05 eV but for two reaction energies (0.13 and 0.28 eV), whose searches probably found different products. The other 2 weren't compared.", "In a random 44 steps with a whole barrier, a harder search from another seed moved that by a mean 0.04 eV (3%), and lowered no highest saddle by over 0.05 eV, but in two it found only a barrier 0.3 or 0.5 eV (5 or 48%) higher. Of eight with a partial or stray path, it lowered one by 1.05 eV (75% of those barriers' mean). Of 11 with no barrier, it gave a saddle in one. ", "Energies are electronic ones, extrapolated to no smearing, with no zero-point, thermal or entropy terms and no spin–orbit coupling. They hold for this slab and coverage, and the slab's size wasn't varied for this case.", "A surface that earlier steps prepared may not be in its lowest form. "], "doubts": ["Some of these results are doubtful; see the notes after them."], "reacting_bonds": {"mechanism_searched": "The reacting Sn atom gains OH, and the O atom from which it parts gains H.", "site_and_mechanism": "directly", "bonds_to_form": ["Sn81–O114", "O57–H115"], "bonds_to_break": ["O114–H115", "Sn81–O57"]}, "outcome": "One saddle was found on the path.", "values": [{"quantity": "barrier, for a part of the step", "definition": "The energy of the saddle less that of the path's start.", "eV": {"r²SCAN+rVV10": 1.54, "HSE06-D3(BJ)": 1.55, "rev-vdW-DF2": 1.47, "RPBE": 1.37}, "agreement": "The slab's 3 methods with dispersion span 0.08 eV, or 5% of r²SCAN+rVV10's value.", "zero_point_term_to_add_eV": {"r²SCAN+rVV10": -0.1}}, {"quantity": "saddle's energy from the gas, for a part of the step", "definition": "The energy of the saddle less that of the reactants apart. It's negative where the saddle lies below the gas's level.", "eV": {"r²SCAN+rVV10": 0.37, "HSE06-D3(BJ)": 0.55, "rev-vdW-DF2": 0.49, "RPBE": 0.93}, "agreement": "The slab's 3 methods with dispersion agree on the sign, and span 0.18 eV, or 49% of r²SCAN+rVV10's value. RPBE, without dispersion, has the same sign as r²SCAN+rVV10.", "zero_point_term_to_add_eV": {"r²SCAN+rVV10": 0.01}}, {"quantity": "reverse barrier, for a part of the step", "definition": "The energy of the saddle less that of the path's end.", "eV": {"r²SCAN+rVV10": 0.67, "HSE06-D3(BJ)": 0.76, "rev-vdW-DF2": 0.75, "RPBE": 0.97}, "agreement": "The slab's 3 methods with dispersion span 0.09 eV, or 13% of r²SCAN+rVV10's value.", "zero_point_term_to_add_eV": {"r²SCAN+rVV10": -0.06}}, {"quantity": "adsorption energy", "definition": "The energy of the path's start less that of the reactants apart. It's negative where the gas binds, before it reacts. Only places near the reacting sites were searched.", "eV": {"r²SCAN+rVV10": -1.17, "HSE06-D3(BJ)": -0.99, "rev-vdW-DF2": -0.97, "RPBE": -0.44}, "agreement": "The slab's 3 methods with dispersion agree on the sign, and span 0.20 eV, or 17% of r²SCAN+rVV10's value. RPBE, without dispersion, has the same sign as r²SCAN+rVV10.", "zero_point_term_to_add_eV": {"r²SCAN+rVV10": 0.11}}, {"quantity": "reaction energy", "definition": "The energy of the path's end less that of the reactants apart. It's negative where the step releases energy. The product is the minimum in which this path ends, and may not be the lowest.", "eV": {"r²SCAN+rVV10": -0.3, "HSE06-D3(BJ)": -0.21, "rev-vdW-DF2": -0.26, "RPBE": -0.04}, "agreement": "The slab's 3 methods with dispersion agree on the sign, and span 0.09 eV, or 30% of r²SCAN+rVV10's value. RPBE, without dispersion, has the same sign as r²SCAN+rVV10.", "zero_point_term_to_add_eV": {"r²SCAN+rVV10": 0.07}}, {"quantity": "reaction energy to the lowest product found", "definition": "The same equation's energy, to the lowest product of a separate search over sites and conformers, which a learned potential proposed and DFT relaxed. No path to that product was calculated. This case's series take this value. Its route or site: directly. In it O78 is bonded to H115 and Si54; Sn81 is bonded to F112, O114, F111, O57, O85 and O77; O114 is bonded to H116 and Sn81; H115 is bonded to O78. The lowest product also has O77–Sn81 formed, which its energy includes.", "eV": {"r²SCAN+rVV10": -0.54, "HSE06-D3(BJ)": -0.4, "rev-vdW-DF2": -0.48, "RPBE": -0.13}, "agreement": "The slab's 3 methods with dispersion agree on the sign, and span 0.14 eV, or 26% of r²SCAN+rVV10's value. RPBE, without dispersion, has the same sign as r²SCAN+rVV10."}], "notes": ["Where two minima follow each other on the path, the saddle between them wasn't located. They can differ in conformation or in bonding.", "No rate is given, since the barrier or the vibrations that were calculated don't support one."], "states": {"about": "All of these are r²SCAN+rVV10's, unless a key names another method. An atom's number is its place in the cell, and a bonded neighbour is any atom within about 1.3 times the sum of the covalent radii, which at a saddle can be a mere contact. Energies count from the surface before the step, with any arriving gas far away. An imaginary wavenumber is from DFT's curvature along a direction that the optimiser's model gave, so its size is roughly a lower limit. Stiff vibrations are the harmonic ones above 1300 cm⁻¹, of the atoms around the reacting bonds alone. A slab's gap and edges are those of the whole thin slab at its k-points, surface states and underside included, so they aren't the material's own. Where a molecule has no bound empty level, its LUMO is a state of its box. The dipole is the whole cell's, and is positive where its positive end is on top. Bader's charges are from VASP's smooth valence density, in basins that critic2 found, and in tests lay up to 0.23 e from those of our DFT code (about 6% of Si's, and 10% of H's). ", "in_order": [{"state": "the surface before the step", "is": "a minimum", "lengths_Å": {"Sn81–O57": 1.93}, "stiff_vibrations_per_cm": [3648], "bonded_neighbours_Å": {"O57": "Si53 1.61, Sn81 1.93", "Sn81": "F112 1.93, F111 1.97, O57 1.93, O78 1.94, O85 2.19"}, "bader_charges_e": {"O57": -1.42, "Sn81": 2.63}, "gap_eV": {"r²SCAN+rVV10": 4.83, "HSE06-D3(BJ)": 6.07}, "band_edges_from_the_vacuum_eV": {"r²SCAN+rVV10": {"highest_filled": -8.36, "lowest_empty": -3.53}, "HSE06-D3(BJ)": {"highest_filled": -9.27, "lowest_empty": -3.2}}, "dipole_e_Å": -0.27, "angles_deg": {"Sn81–O57–Si53": 132}}, {"state": "the arriving gas", "is": "a molecule of H₂O", "lengths_Å": {"O114–H115": 0.96}, "stiff_vibrations_per_cm": [1629, 3778, 3882], "bonded_neighbours_Å": {"O114": "H115 0.96, H116 0.96", "H115": "O114 0.96"}, "bader_charges_e": {"O114": -1.25, "H115": 0.62}, "homo_lumo_gap_eV": {"r²SCAN+rVV10": 7.19, "HSE06-D3(BJ)": 7.95}}, {"state": "the path's start", "is": "a minimum", "energy_eV": -1.17, "lengths_Å": {"Sn81–O114": 2.19, "O57–H115": 2.69, "O114–H115": 1.0, "Sn81–O57": 1.97}, "stiff_vibrations_per_cm": [1584, 3138, 3643, 3761], "bonded_neighbours_Å": {"O57": "Si53 1.60, Sn81 1.97", "Sn81": "F112 1.94, F111 1.99, O78 1.96, O57 1.97, O114 2.19, O85 2.19", "O114": "H116 0.97, H115 1.00, Sn81 2.19", "H115": "O114 1.00"}, "bader_charges_e": {"O57": -1.47, "Sn81": 2.69, "O114": -1.28, "H115": 0.69, "sum over the atoms from the gas": 0.07}, "gap_eV": {"r²SCAN+rVV10": 5.69, "HSE06-D3(BJ)": 6.86}, "dipole_e_Å": -0.13}, {"state": "the saddle", "is": "a saddle", "energy_eV": 0.37, "lengths_Å": {"Sn81–O114": 2.03, "O57–H115": 1.13, "O114–H115": 1.36, "Sn81–O57": 2.2}, "angles_deg": {"H115–O114–Sn81": 74, "O57–Sn81–O114": 68, "O114–H115–O57": 146, "Sn81–O57–H115": 71}, "imaginary_wavenumber_per_cm": 330, "stiff_vibrations_per_cm": [1836, 3643, 3772], "bonded_neighbours_Å": {"O57": "H115 1.13, Si53 1.65, Sn81 2.20", "Sn81": "F112 1.93, F111 1.98, O78 1.93, O114 2.03, O85 2.20, O57 2.20", "O114": "H116 0.97, Sn81 2.03", "H115": "O57 1.13"}, "bader_charges_e": {"O57": -1.48, "Sn81": 2.68, "O114": -1.24, "H115": 0.64, "sum over the atoms from the gas": 0.06}, "gap_eV": {"r²SCAN+rVV10": 5.59, "HSE06-D3(BJ)": 6.79}, "dipole_e_Å": -0.3}, {"state": "intermediate 1", "is": "a minimum", "energy_eV": 0.35, "lengths_Å": {"Sn81–O114": 1.99, "O57–H115": 1.02, "O114–H115": 1.63, "Sn81–O57": 2.35}}, {"state": "the path's end", "is": "a minimum", "energy_eV": -0.3, "lengths_Å": {"Sn81–O114": 1.96, "O57–H115": 0.98, "O114–H115": 1.87, "Sn81–O57": 3.3}, "stiff_vibrations_per_cm": [3521, 3583, 3777], "bonded_neighbours_Å": {"O57": "H115 0.98, Si53 1.62", "Sn81": "F112 1.90, F111 2.00, O78 1.91, O114 1.96, O85 2.20", "O114": "H116 0.97, Sn81 1.96", "H115": "O57 0.98"}, "bader_charges_e": {"O57": -1.49, "Sn81": 2.62, "O114": -1.24, "H115": 0.68, "sum over the atoms from the gas": 0.09}, "gap_eV": {"r²SCAN+rVV10": 4.96, "HSE06-D3(BJ)": 6.19}, "dipole_e_Å": -0.01}]}, "structures": {"about": "Positions in Å of the reacting groups and the atoms that hold them, with the vacuum along +z. The minima and saddles are r²SCAN+rVV10's. The slab is periodic in its plane, so two bonded atoms may be printed a cell apart.", "the path's start": "Si53 6.28 9.86 11.30; O57 5.30 11.04 11.76; O78 3.48 13.15 12.54; Sn81 4.86 12.06 13.39; O85 6.41 13.53 12.94; F111 3.81 10.62 14.28; F112 4.87 13.19 14.97; O114 6.51 11.10 14.46; H115 6.97 10.50 13.81; H116 6.18 10.56 15.19", "the saddle": "Si53 6.46 9.76 11.34; O57 5.54 10.80 12.22; O78 3.64 13.18 12.47; Sn81 4.83 12.28 13.70; O85 6.47 13.56 13.00; F111 3.62 10.92 14.48; F112 4.83 13.63 15.08; O114 6.38 11.18 14.42; H115 6.12 10.68 13.18; H116 6.12 10.58 15.13", "the path's end": "Si53 6.38 9.82 11.31; O57 5.24 10.88 11.73; O78 3.88 13.62 12.25; Sn81 4.67 13.26 13.96; O85 6.62 13.14 12.93; F111 2.92 13.15 14.92; F112 5.34 14.78 14.87; O114 5.11 11.40 14.41; H115 4.96 10.76 12.66; H116 4.48 11.04 15.04"}, "notes_on_the_results": {"doubts": ["Sn81–O57 parted between intermediate 1 and the path's end, where no saddle was located, so the saddles given are those of other parts of the step."]}, "run_times": ["r²SCAN+rVV10 relaxation in VASP, with the learned potential PET-MAD choosing the steps (111 atoms): 1,037 s on 16 vCPUs (AMD EPYC).", "r²SCAN+rVV10 single point in VASP, after a rough start in RPBE, 18 runs (111 to 116 atoms): 242 to 473 s each on 32 vCPUs (AMD EPYC, Intel Xeon).", "search for the lowest product with the learned potential PET-MAD and D3(BJ), 4 runs (113 to 116 atoms): 302 to 754 s each on 16 vCPUs (AMD EPYC).", "r²SCAN+rVV10 relaxation in VASP, with the learned potential PET-MAD choosing the steps, 13 runs (111 to 116 atoms): 316 to 1,172 s each on 32 vCPUs (AMD EPYC, Intel Xeon).", "r²SCAN+rVV10 relaxation of a molecule in VASP, with the learned potential PET-MAD choosing the steps, 2 runs (2 to 3 atoms): 79 to 112 s each on 8 vCPUs (AMD EPYC).", "r²SCAN+rVV10 single point of a molecule in VASP, after a rough start in RPBE, 2 runs (2 to 3 atoms): 91 to 94 s each on 8 vCPUs (AMD EPYC).", "relaxations with the learned potential PET-MAD and D3(BJ) (113 atoms): 562 s on 8 vCPUs (AMD EPYC).", "search for the step's paths with the learned potential PET-MAD and D3(BJ) (116 atoms): 7,243 s on 16 vCPUs (AMD EPYC).", "starts for a second search with the learned potential PET-MAD and D3(BJ) (116 atoms): 330 s on 8 vCPUs (AMD EPYC).", "searches for saddles and their ends with a learned potential, and not DFT (116 atoms): 34 s on one shared H100.", "r²SCAN+rVV10 search for saddles and their ends in VASP, with the learned potential PET-MAD choosing the steps (116 atoms): 3,819 s on 32 vCPUs (AMD EPYC).", "first guesses at the step's saddles with the learned potential PET-MAD and D3(BJ) (116 atoms): 455 s on 16 vCPUs (AMD EPYC).", "relaxations with a learned potential, and not DFT (116 atoms): 34 s on one shared H100.", "checks of the proposed structures with the learned potential PET-MAD and D3(BJ) (116 atoms): 22 s on 8 vCPUs (Intel Xeon).", "rev-vdW-DF2 single point in VASP, after a rough start in RPBE, 5 runs (113 to 116 atoms): 153 to 233 s each on 16 vCPUs (AMD EPYC, Intel Xeon).", "RPBE single point in VASP, after a rough start in RPBE, 5 runs (113 to 116 atoms): 154 to 235 s each on 16 vCPUs (AMD EPYC, Intel Xeon).", "HSE06-D3(BJ) single point in VASP, after a rough start in RPBE, 5 runs (113 to 116 atoms): 282 to 492 s each on 32 vCPUs (AMD EPYC, Intel Xeon).", "rev-vdW-DF2 single point of a molecule in VASP, after a rough start in RPBE (3 atoms): 38 s on 8 vCPUs (Intel Xeon).", "RPBE single point of a molecule in VASP, after a rough start in RPBE (3 atoms): 19 s on 8 vCPUs (Intel Xeon).", "HSE06-D3(BJ) single point of a molecule in VASP, after a rough start in RPBE (3 atoms): 25 s on 8 vCPUs (Intel Xeon).", "r²SCAN+rVV10 force constants by finite differences in VASP, 4 runs (113 to 116 atoms): 3,750 to 7,820 s each on 32 vCPUs (AMD EPYC, Intel Xeon).", "r²SCAN+rVV10 force constants by finite differences in VASP (3 atoms): 425 s on 8 vCPUs (Intel Xeon)."]}